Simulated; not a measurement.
{"formula": "RbAcSnSe3", "space_group": "P2_1/m", "property": "relaxed structure and formation energy", "method": {"name": "r²SCAN+rVV10", "program": "dft", "known_error": "On compounds with a large volume per atom in our tests, it missed measured formation enthalpies by 0.06 eV per atom and volumes by 1.7% on average."}, "notes": ["A learned potential took the relaxation's first steps, and DFT finished it. No distortion of lower symmetry was looked for, except any that an order of spins or orbitals brings, so the crystal may be unstable against one.", "The values with spin–orbit coupling rest on a further run, with no atom moved. All the others leave it out.", "The hull is built from a list of measured and predicted phases of these elements, in the same method. Most of those were relaxed by a learned potential and then loosely by DFT, which in a few left the potential's cell as it was.", "A label such as Se1 counts that element's sites, in the structure's order.", "The formation energy is relative to bcc Rb, fcc Ac, grey Sn and trigonal Se.", "Our list of phases has no other structure of this formula, so none was compared.", "Actinium has no stable isotope, so this crystal is radioactive.", "The gap in r²SCAN+rVV10 is typically 20 to 30% too narrow, by our tests."], "values": {"formation_energy_eV_per_atom": -1.493, "energy_above_hull_meV_per_atom": 61, "cohesive_energy_eV_per_atom": 4.2, "band_gap_eV": 1.2, "gap_is_direct": false, "least_direct_gap_eV": 1.26, "density_g_per_cm3": 5.05, "volume_Å3_per_atom": 36.58, "magnetic_order": "none", "formation_energy_with_spin_orbit_eV_per_atom": -1.489, "band_gap_with_spin_orbit_eV": 1.17, "least_direct_gap_with_spin_orbit_eV": 1.23, "dimensions_of_bonding": 3, "is_polar": false, "nearest_neighbours_Å": {"Sn–Se": 2.64, "Ac–Se": 3.06, "Rb–Se": 3.45}, "neighbours": {"Rb": "7 Se at 3.45 to 3.99 Å and 1 Sn at 3.62 Å", "Ac": "6 Se (1 at 3.06, 2 at 3.07 and 3 at 3.14 Å) [AcSe₆ octahedron, angles 84 to 105°]", "Sn": "3 Se (1 at 2.64 and 2 at 2.80 Å) and 2 Sn at 3.26 Å [SnSe₃, with angles of 101 and 103°]", "Se1": "1 Sn at 2.64 Å, 2 Ac at 3.14 Å and 2 Rb at 3.59 Å", "Se2": "3 Ac (1 at 3.06 and 2 at 3.07 Å) and 2 Rb at 3.45 Å", "Se3": "2 Sn at 2.80 Å (103° apart), 1 Ac at 3.14 Å and 3 Rb (1 at 3.58 and 2 at 3.99 Å)"}, "lowest_mixture_of_other_formulas": [{"formula": "RbAcSe2", "space_group": "R-3m", "share_of_atoms": 0.667, "formation_energy_eV_per_atom": -2.092, "structure_is_by_analogy": true}, {"formula": "SnSe", "space_group": "Pnma", "share_of_atoms": 0.333, "formation_energy_eV_per_atom": -0.478, "structure_is_from": "the Materials Project"}], "energy_above_that_mixture_meV_per_atom": 61}, "structure": {"cell": {"a": 8.855, "b": 4.37, "c": 11.714, "beta": 104.44}, "sites": [["Rb", "2e", 0.2536, 0.25, 0.2865], ["Ac", "2e", 0.6622, 0.25, 0.1503], ["Sn", "2e", 0.1328, 0.25, 0.5602], ["Se", "2e", 0.0781, 0.25, 0.7718], ["Se", "2e", 0.5888, 0.25, 0.8807], ["Se", "2e", 0.6642, 0.25, 0.419]], "relaxed_in": "r²SCAN+rVV10", "before_relaxation": {"source": "a calculated one from the Alexandria database", "space_group": "P2_1/m", "cell": {"a": 9.016, "b": 4.429, "c": 12.063, "beta": 105.3}, "sites": [["Rb", "2e", 0.2476, 0.25, 0.2771], ["Ac", "2e", 0.6583, 0.25, 0.1497], ["Sn", "2e", 0.136, 0.25, 0.5646], ["Se", "2e", 0.0854, 0.25, 0.7738], ["Se", "2e", 0.5885, 0.25, 0.8852], ["Se", "2e", 0.6633, 0.25, 0.4115]]}}, "notes_on_the_results": {"notes": ["Through its 6 Se, Ac shares edges with 4 Ac and 2 Sn. Through its 3 Se, Sn shares edges with 2 Ac, and corners with 2 Sn (Sn–Se–Sn 103°). That count leaves out Rb.", "No moments survive from a start with parallel spins.", "The band gap is indirect, from a point near k = (0.41, 0.13, −0.38) to Γ. The least direct gap lies at Γ. Here k is in the reciprocal axes of the conventional cell."]}, "run_times": {"relaxation_and_ground_state": ["The learned potential PET-MAD, first guess at the structure, which DFT may not use (12 atoms): 11 s on 4 vCPUs (Intel Xeon).", "r²SCAN+rVV10 single point, 2 runs (12 atoms): 97 s (18 k-points) and 98 s (24 k-points, spin-polarised) on 4 vCPUs (Intel Xeon).", "r²SCAN+rVV10 relaxation, 2 runs (12 atoms): 66 s (100 k-points, 2 steps) and 4.1 min (24 k-points, 15 steps) on 16 vCPUs (Intel Xeon).", "r²SCAN+rVV10 single point with band energies, 2 runs (12 atoms, 24 k-points): 23 s (bands at 20 k-points) and 30 s (bands at 73 k-points) on 16 vCPUs (Intel Xeon).", "r²SCAN+rVV10 single point with band energies, 2 runs (12 atoms, 24 k-points, bands at 15 k-points): 84 s to 2.2 min each on 4 vCPUs (Intel Xeon).", "r²SCAN+rVV10+SOC single point with band energies (12 atoms, 18 k-points, bands at 14 k-points): 2.1 min on 16 vCPUs (Intel Xeon).", "Together these used 2.7 vCPU-hours."]}}